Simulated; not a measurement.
{"formula": "Co2ZnSn", "space_group": "Fm-3m", "property": "plasma frequency and Fermi velocity", "method": {"name": "r²SCAN", "program": "The DFT code and BoltzTraP2 26.3.1", "known_error": "In our tests on 28 metals, its plasma frequencies missed the measured ones by 13% in the median and were mostly too high, most of all in the magnets Fe and FeSn, at 1.7 and 2.6 times the measured."}, "notes": ["BoltzTraP2 interpolated the bands from 189 irreducible k-points. The sums over the Fermi surface are at 300 K, without spin–orbit coupling, averaged over magnetic domains. The plasma frequency is Drude's, unscreened. All electrons are taken to have one mean free path λ, which isn't calculated. Correlations that make electrons heavier are left out.", "These are the figures of the magnetic order that is given, and can change much with that order.", "The remaining notes are on the crystal's structure and ground state.", "r²SCAN puts the magnetic metals Cr, Fe and Co too low in energy beside many of their compounds, so one that has been made can seem unstable, most of all where that element is among its competing phases. r²SCAN puts grey tin, the reference for Sn, about 0.1 eV per atom too far below white tin, the metal (against the real difference in Mehl et al., arXiv:2010.07168). So a metal's formation energy can be about 0.1 eV too high for each Sn atom, as our fit to measured intermetallics also finds, with a wide scatter. That changes its energy above the hull only where elemental Sn is a competing phase.", "r²SCAN can give a metal moments that are too large, or that the real one lacks, and can choose the wrong order."], "caution": "The crystal's structure or ground state is in some doubt; see the notes after the results.", "values": {"plasma_frequency_eV": 4.53, "rms_fermi_velocity_1e5_m_per_s": 5.13, "resistivity_times_mean_free_path_1e-16_ohm_m2": 13.2}, "structure": {"cell": {"a": 5.963}, "sites": [["Co", "8c", 0.25, 0.25, 0.25], ["Zn", "4a", 0, 0, 0], ["Sn", "4b", 0.5, 0.5, 0.5]], "relaxed_in": "r²SCAN", "starting_structure": "a calculated one from the Alexandria database"}, "ground_state": {"method": "r²SCAN", "program": "dft", "energy_above_hull_meV_per_atom": 117, "magnetic_order": "antiferromagnetic"}, "notes_on_the_results": {"notes": ["On their own k-mesh, these sums have 0.39 states per eV and atom at the Fermi level.", "The remaining notes are on the crystal's structure and ground state.", "In its magnetic order, a distortion strains the crystal by up to 2.4%, which is averaged out in the structure that is given."]}, "run_times": {"this_property": ["r²SCAN single point with band energies, 3 runs (8 atoms, 768 k-points, spin-polarised): from 11 s (bands at 84 k-points) to 23 s (bands at 320 k-points) on 16 vCPUs (AMD EPYC), summing to 47 s.", "BoltzTraP2, band interpolation and Boltzmann transport, 2 runs (8 atoms, 12 bands): 7 s (84 irreducible k-points) and 10 s (189 irreducible k-points) on 4 vCPUs (AMD EPYC).", "Together these used 14 vCPU-minutes."]}}